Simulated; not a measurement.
{"formula": "Sr2MnO4", "space_group": "I4/mmm", "property": "quasiparticle band gap", "method": {"name": "G₀W₀ from r²SCAN, without phonons or spin–orbit coupling, but for the values that name the coupling", "program": "VASP 6.6.1", "known_error": "In our tests on 16 magnetic insulators of 3d metals, G₀W₀ from r²SCAN missed the measured gap, mostly an optical one, by 0.35 eV on average and by 1.1 at worst, and was usually too narrow."}, "notes": ["The d orbitals of Mn are filled as in the ground state, but neither r²SCAN nor G₀W₀ has a U.", "Whether the gap is direct is judged in the zone of the magnetic cell, which is twice as large as the crystal's primitive cell and folds its bands.", "Excitations within a partly filled d shell can absorb light far below this gap.", "VASP gives the quasiparticle levels, in the ground state's magnetic order, and our own scripts extrapolate them in k-points and basis and interpolate them between k-points.", "The remaining notes are on the crystal's structure and ground state.", "r²SCAN+U can choose the wrong magnetic order, or give one to a crystal that really has none."], "caution": "Some of these results are doubtful; see the notes after them.", "values": {"band_gap_eV": 2.56, "gap_type": "indirect, but nearly direct", "least_direct_gap_eV": 2.58, "numerical_error_eV": 0.08, "band_gap_with_spin_orbit_eV": 2.55, "band_gap_in_r²SCAN_eV": 1.11, "quasiparticle_weight_at_valence_top": 0.7, "quasiparticle_weight_at_conduction_bottom": 0.7}, "structure": {"cell": {"a": 3.789, "c": 12.494}, "sites": [["Sr", "4e", 0, 0, 0.3557], ["Mn", "2a", 0, 0, 0], ["O", "4c", 0, 0.5, 0], ["O", "4e", 0, 0, 0.1554]], "relaxed_in": "r²SCAN+U (U = 1.7 eV on Mn)", "starting_structure": "a measured one from the Crystallography Open Database"}, "ground_state": {"method": "r²SCAN+U", "program": "our DFT code", "energy_above_hull_meV_per_atom": 0, "band_gap_eV": 1.22, "magnetic_order": "antiferromagnetic"}, "notes_on_the_results": {"notes": ["Other k-points, in another valley or along a flat band, lie so near an edge in energy that whether the gap is direct is too close to tell.", "By their charge within the atoms' spheres, the states at the top are 53% O p and 28% Mn d, and those at the bottom 89% Mn d. In these runs r²SCAN's own gap is 1.11 eV, and these two states lie 1.15 eV apart in it. The electrons' permittivity ε∞, in the RPA on r²SCAN's orbitals, is 5.7 on the finest mesh. The quasiparticles' weights Z are 0.70 at the top and 0.70 at the bottom.", "Convergence: meshes of 8, 15 and 27 k-points, with the screening and the empty bands cut off at 100 eV, put the two edge states 2.84 eV apart. Extrapolating the mesh changes that by 0.00 eV, and extrapolating the basis by −0.28 eV. These steps are numerical, and only their sum is G₀W₀'s gap. The basis's effect was found on a coarse mesh, with cutoffs of up to 330 eV, and carried to these states by a fit on their orbitals. The gap's numerical error is about ±0.08 eV, mostly from the basis.", "With spin–orbit coupling and the spins along c, the gap is 2.55 eV. The shifts are those of like states in self-consistent r²SCAN+U, at the edges' k-points and others near them in energy. That run has a U of 4 eV, starts from the collinear filling of the d orbitals, and tries no other."]}, "run_times": {"this_property": ["Our DFT code, r²SCAN+U single point with band energies (14 atoms, 200 k-points, bands at 11 k-points, spin-polarised): 8 s on 16 vCPUs (AMD EPYC)."]}}